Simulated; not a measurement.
{"formula": "Fe3Au2", "space_group": "I4/mmm", "property": "relaxed structure and formation energy", "method": {"name": "r²SCAN", "program": "dft", "known_error": "On magnetic metals in our tests, it missed measured formation enthalpies by 0.08 eV per atom and volumes by 2% on average. Its competing phases and elements may have used any of our builds. Put on one zero, their energies agreed within 0.13 meV per atom in nine of ten, but about one magnetic run in fifty ended in another state."}, "notes": ["The values with spin–orbit coupling rest on a further run, with no atom moved and the spins started along c. All the others leave it out.", "The hull is built from a list of measured and predicted phases of these elements, in the same method. Most of those were relaxed by a learned potential and then loosely by DFT, which in a few left the potential's cell as it was.", "In our tests the cohesive energies of 22 transition metals missed by 0.4 eV per atom on average, and a compound carries its elements' errors in proportion.", "The states at the Fermi level are averaged over about 0.1 eV.", "A label such as Fe1 counts that element's sites, in the structure's order.", "The formation energy is relative to ferromagnetic bcc Fe and fcc Au.", "Our list of phases has no other structure of this formula, so none was compared.", "r²SCAN puts the magnetic metals Cr, Fe and Co too low in energy beside many of their compounds, so one that has been made can seem unstable, most of all where that element is among its competing phases. In our tests, the formation energies of CoSb, Co₂P, Zr₂Co, HfCo₂, FeGe, FeSi and Cr₃Si lay about 0.1 to 0.2 eV per atom above measured ones, but those of Pt's alloys with Cr or Fe (CrPt₃, FePt, FePt₃ and Fe₃Pt) lay about as far below.", "r²SCAN can give a metal moments that are too large, or that the real one lacks, and can choose the wrong order."], "structure": {"cell": {"a": 2.992, "c": 15.954}, "sites": [["Fe", "2a", 0, 0, 0], ["Fe", "4e", 0, 0, 0.4164], ["Au", "4e", 0, 0, 0.1863]], "relaxed_in": "r²SCAN", "before_relaxation": {"source": "a calculated one from the Alexandria database", "space_group": "Immm", "cell": {"a": 2.931, "b": 3.035, "c": 16.262}, "sites": [["Fe", "2a", 0, 0, 0], ["Fe", "4i", 0, 0, 0.4188], ["Au", "4i", 0, 0, 0.1858]]}}, "values": {"formation_energy_eV_per_atom": 0.029, "energy_above_hull_meV_per_atom": 29, "cohesive_energy_eV_per_atom": 4.14, "band_gap_eV": 0.0, "states_at_fermi_level_per_eV_per_atom": 0.44, "unenhanced_sommerfeld_coefficient_mJ_per_K2_per_mol_of_atoms": 1.03, "density_g_per_cm3": 13.06, "volume_Å3_per_atom": 14.28, "magnetic_order": "ferromagnetic", "kind_of_order_is_decided_in_this_method": true, "net_moment_μB_per_formula_unit": 8.88, "formation_energy_with_spin_orbit_eV_per_atom": 0.019, "band_gap_with_spin_orbit_eV": 0.0, "states_at_fermi_level_with_spin_orbit_per_eV_per_atom": 0.44, "dimensions_of_bonding": 3, "is_polar": false, "nearest_neighbours_Å": {"Fe–Fe": 2.5, "Fe–Au": 2.68}, "neighbours": {"Fe1": "8 Fe at 2.50 Å and 2 Au at 2.97 Å", "Fe2": "9 Fe (4 at 2.50, 1 at 2.67 and 4 at 2.99 Å) and 4 Au at 2.68 Å", "Au": "5 Fe (4 at 2.68 and 1 at 2.97 Å) and 8 Au (4 at 2.93 and 4 at 2.99 Å)"}, "lowest_mixture_of_other_formulas": [{"formula": "Fe", "share_of_atoms": 0.6}, {"formula": "Au", "share_of_atoms": 0.4}], "energy_above_that_mixture_meV_per_atom": 29}, "notes_on_the_results": {"notes": ["DFT reaches this structure both by itself and after a learned potential has taken the relaxation's first steps. No distortion of lower symmetry was looked for, except any that an order of spins or orbitals brings, so the crystal may be unstable against one.", "The crystal's relaxation began in space group Immm with 5 atoms in the primitive cell, and ended within 0.03 Å of the higher symmetry of space group I4/mmm."]}, "run_times": {"relaxation_and_ground_state": ["The learned potential PET-OMat, first guess at the structure, which DFT may not use (5 atoms): 19 s on 4 vCPUs (AMD EPYC).", "r²SCAN single point, 9 runs: from 8 s (5 atoms, 144 k-points, spin-polarised) to 32 s (10 atoms, 320 k-points, spin-polarised, light settings) on 4 vCPUs, summing to 2.3 min.", "r²SCAN single point, 7 runs (spin-polarised, light settings): from 11 s (10 atoms, 400 k-points) to 32 s (20 atoms, 288 k-points) on 16 vCPUs, summing to 2.1 min.", "r²SCAN relaxation, 7 runs (spin-polarised): from 10 s (5 atoms, 560 k-points, 8 steps) to 47 s (20 atoms, 144 k-points, 8 steps) on 16 vCPUs (AMD EPYC), summing to 2.7 min.", "r²SCAN relaxation (5 atoms, 243 k-points, spin-polarised, 6 steps): 15 s on 4 vCPUs (Intel Xeon).", "r²SCAN single point, with its SCF unconverged (10 atoms, 320 k-points, spin-polarised, light settings): 2.0 min on 4 vCPUs (AMD EPYC).", "r²SCAN single point (10 atoms, 320 k-points, spin-polarised, light settings): 52 s on 16 vCPUs (AMD EPYC).", "r²SCAN single point with band energies (5 atoms, 1,280 k-points, bands at 535 k-points, spin-polarised): 16 s on 16 vCPUs (AMD EPYC).", "r²SCAN single point with density of states (5 atoms, 240 k-points, 1,920-point k-mesh for the density of states, spin-polarised): 27 s on 4 vCPUs (Intel Xeon).", "r²SCAN+SOC single point with density of states (5 atoms, 240 k-points, 1,920-point k-mesh for the density of states): 28 s on 16 vCPUs (Intel Xeon).", "Together these used 2.1 vCPU-hours."]}}